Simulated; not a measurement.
{"formula": "C12H20N6O8S2Zn", "space_group": "C2/m", "property": "band gap", "method": {"name": "HSE06, without phonons or spin–orbit coupling, but for the values that name the coupling", "program": "dft", "known_error": ""}, "notes": ["Coordinates of k are in the reciprocal axes of the conventional cell."], "structure": {"cell": {"a": 16.754, "b": 6.519, "c": 10.014, "beta": 112.64}, "sites": [["Zn", "2a", 0, 0, 0], ["C", "4i", 0.1035, 0, 0.4621], ["C", "4i", 0.1839, 0, 0.5931], ["C", "4i", 0.2054, 0, 0.1831], ["C", "4i", 0.247, 0, 0.8475], ["C", "4i", 0.2658, 0, 0.5921], ["C", "4i", 0.328, 0, 0.8452], ["O", "4i", 0.0993, 0, 0.7265], ["O", "4i", 0.4132, 0, 0.7104], ["O", "8j", 0.0329, 0.2356, 0.8837], ["N", "4i", 0.1292, 0, 0.1382], ["N", "4i", 0.1757, 0, 0.7235], ["N", "4i", 0.3371, 0, 0.7165], ["H", "4i", 0.1176, 0, 0.3647], ["H", "4i", 0.2366, 0, 0.9475], ["H", "4i", 0.2781, 0, 0.4934], ["H", "4i", 0.3861, 0, 0.9426], ["H", "8j", 0.0143, 0.3201, 0.1827], ["H", "8j", 0.0638, 0.1787, 0.8268], ["H", "8j", 0.0646, 0.1343, 0.4623], ["S", "4i", 0.3103, 0, 0.2455]], "relaxed_in": "r²SCAN+rVV10", "starting_structure": "a measured one from the Crystallography Open Database"}, "values": {"band_gap_eV": 3.0, "gap_type": "direct", "valence_top_at": "zone-boundary point k = (1, 0, 0)", "conduction_bottom_at": "zone-boundary point k = (1, 0, 0)", "least_direct_gap_eV": 3.0, "band_gap_with_spin_orbit_eV": 3.0}, "ground_state": {"method": "r²SCAN+rVV10", "program": "dft", "energy_above_hull_meV_per_atom": 333, "band_gap_eV": 2.27, "magnetic_order": "none"}, "notes_on_the_results": {"notes": ["Spin–orbit coupling doesn't change the gap in r²SCAN on this structure, and so is taken not to change HSE06's.", "The remaining notes are on the crystal's structure and ground state.", "Its volume ends 7% smaller than in the measured structure from which it began. The calculation leaves out thermal and zero-point expansion."]}, "run_times": {"this_property": ["HSE06 single point with band energies (49 atoms, 30 k-points, bands at 4 k-points): 80 s on 32 vCPUs (Intel Xeon).", "r²SCAN single point, 2 runs (49 atoms): 6 s (24 k-points) and 27 s (72 k-points) on 16 vCPUs.", "r²SCAN single point with band energies, 3 runs (49 atoms, 24 k-points): from 8 s (bands at 15 k-points) to 13 s (bands at 61 k-points) on 16 vCPUs, summing to 32 s.", "r²SCAN+SOC single point with band energies (49 atoms, 24 k-points, with a search for the band edges over many further k-points): 31 s on 16 vCPUs (Intel Xeon).", "Together these used 68 vCPU-minutes.", "Of these, the runs added for a study of the band edges with spin–orbit coupling (methods run: r²SCAN, r²SCAN+SOC) used 26 vCPU-minutes.", "A calculation may also rest on runs that weren't added for it."]}}